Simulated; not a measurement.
{"formula": "YGaAl4", "space_group": "Immm", "property": "relaxed structure and formation energy", "method": {"name": "r²SCAN", "program": "dft", "known_error": "On alloys and other crystals with few anions or none in our tests, it missed measured formation enthalpies by 0.05 eV per atom and volumes by 1.5% on average. Its competing phases and elements may have used any of our builds. Put on one zero, their energies agreed within 0.13 meV per atom in nine of ten, but about one magnetic run in fifty ended in another state."}, "notes": ["The hull is built from a list of measured and predicted phases of these elements, in the same method. Most of those were relaxed by a learned potential and then loosely by DFT, which in a few left the potential's cell as it was.", "In our tests the cohesive energies of 22 transition metals missed by 0.4 eV per atom on average, and a compound carries its elements' errors in proportion.", "The states at the Fermi level are averaged over about 0.1 eV.", "The formation energy is relative to hcp Y (ferromagnetic in r²SCAN, unlike the real metal; the moments lower that metal by about 40 meV per Y atom), α-Ga and fcc Al.", "Our list of phases has no other structure of this formula, so none was compared."], "structure": {"cell": {"a": 4.467, "b": 5.974, "c": 8.506}, "sites": [["Y", "2a", 0, 0, 0], ["Ga", "2d", 0.5, 0, 0.5], ["Al", "8l", 0, 0.235, 0.3348]], "relaxed_in": "r²SCAN", "before_relaxation": {"source": "a calculated one from the Alexandria database", "space_group": "Immm", "cell": {"a": 4.584, "b": 5.952, "c": 8.478}, "sites": [["Y", "2a", 0, 0, 0], ["Ga", "2d", 0.5, 0, 0.5], ["Al", "8l", 0, 0.24, 0.333]]}}, "values": {"formation_energy_eV_per_atom": -0.212, "energy_above_hull_meV_per_atom": 137, "cohesive_energy_eV_per_atom": 3.77, "band_gap_eV": 0.0, "states_at_fermi_level_per_eV_per_atom": 0.37, "unenhanced_sommerfeld_coefficient_mJ_per_K2_per_mol_of_atoms": 0.88, "density_g_per_cm3": 3.9, "volume_Å3_per_atom": 18.91, "magnetic_order": "none", "dimensions_of_bonding": 3, "is_polar": false, "nearest_neighbours_Å": {"Al–Al": 2.66, "Y–Ga": 2.99}, "neighbours": {"Y": "2 Ga at 2.99 Å and 12 Al (8 at 3.08 and 4 at 3.18 Å)", "Ga": "2 Y at 2.99 Å and 12 Al (8 at 2.99 and 4 at 3.26 Å)", "Al": "5 Al (2 at 2.66, 2 at 2.81 and 1 at 3.17 Å), 3 Ga (2 at 2.99 and 1 at 3.26 Å) and 3 Y (2 at 3.08 and 1 at 3.18 Å)"}, "lowest_mixture_of_other_formulas": [{"formula": "Al", "share_of_atoms": 0.417}, {"formula": "YAl3", "space_group": "P6_3/mmc", "share_of_atoms": 0.333, "formation_energy_eV_per_atom": -0.468, "structure_is_from": "the Materials Project"}, {"formula": "YGa2", "space_group": "P6/mmm", "share_of_atoms": 0.25, "formation_energy_eV_per_atom": -0.773, "structure_is_from": "the Materials Project"}], "energy_above_that_mixture_meV_per_atom": 137}, "notes_on_the_results": {"notes": ["DFT reaches this structure both by itself and after a learned potential has taken the relaxation's first steps. No distortion of lower symmetry was looked for, except any that an order of spins or orbitals brings, so the crystal may be unstable against one.", "No moments survive from a start with parallel spins."]}, "run_times": {"relaxation_and_ground_state": ["The learned potential PET-MAD, first guess at the structure, which DFT may not use (6 atoms): 9 s on 4 vCPUs (AMD EPYC).", "r²SCAN single point, 5 runs (6 atoms): from 5 s (288 k-points, light settings) to 9 s (768 k-points) on 4 vCPUs (AMD EPYC), summing to 39 s.", "r²SCAN relaxation, 2 runs (6 atoms): 8 s (144 k-points, 6 steps) and 18 s (360 k-points, 10 steps) on 4 vCPUs (AMD EPYC).", "r²SCAN relaxation, 2 runs (6 atoms): 9 s (768 k-points, 6 steps) and 10 s (432 k-points, 7 steps) on 16 vCPUs (AMD EPYC).", "r²SCAN single point with band energies (6 atoms, 576 k-points, bands at 322 k-points): 6 s on 16 vCPUs (AMD EPYC).", "Together these used 12 vCPU-minutes."]}}